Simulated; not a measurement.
{"material": "amorphous Y₀.₉Nb₀.₁O₀.₉₇N₀.₄₂ on GaN", "family": "amorphous insulators on GaN and silicon carbide", "design": {"channel": "GaN", "host": "Y", "guest": "Nb", "share": 0.1, "nitrogen": 0.3}, "what": "one periodic stack of amorphous Y₀.₉Nb₀.₁O₀.₉₇N₀.₄₂ and GaN(0001), with two interfaces", "formula": "Ga120Nb4Y38H18N140O46", "method": "Quenched from the melt with the learned potential PET-MAD, and partly relaxed in r²SCAN with the channel's inner planes held. The barriers use this stack's line-up, HSE06 edges for the channel, and dielectric-dependent PBE0 edges for the vibrating glass. The channel is two mirrored halves, whose backs are capped with hydrogen and face each other across a gap.", "check_against_measurements": {"summary": "Barriers for holes were compared with 18 photoemission values from three groups, mostly of simple oxides on GaN. A change of insulator within one group's values was 0.63 eV off, against 1.03 eV for predicting no change, but among the metal oxides alone it was hardly better than predicting no change. Barriers for electrons failed the same check (1.6 eV off, no better than no change), and oxynitrides, the interface's own dipole and the other properties are unchecked.", "properties": {"barrier for holes": {"bar": "missed, with an error in a change of 0.63 eV, where 0.5 was allowed and predicting no change gives 1.03", "least_change_taken_as_resolved": "0.65 eV"}}, "failed": {"barrier for electrons": "an error in a change of 1.63 eV, against a bar of 0.50 and 1.60 for predicting no change"}}, "known_limit": "Against 12 measured cases on GaN and SiC, ten of this method's conduction edges were within about 0.8 eV, as often high as low. MgO's was about 3 eV too low, and that of an oxide of Al and Ti 1.5 eV too high. So a change in the barrier for electrons between insulators was no better than predicting none.", "caveats": ["By our own rule, a cell is partly crystallised if its cations' strongest Bragg peak is over half a perfect crystal's. Glassy ones have 0.15 to 0.4 of it, and some lie between.", "The hybrid's gaps of these glasses can miss those of real films by about 2 eV either way. Silica's is 9.9 eV against a measured 8.9 (Afanas'ev and Stesmans, 2000), and MgO's barriers on GaN are 2.3 eV for holes and 0.1 for electrons, against a measured 1.2 and 2.8 (Supardan and colleagues, 2019)."], "quench_ps": 13.8, "partly_crystallised": false, "strongest_bragg_peak_of_the_cations": 0.466, "barriers_ev": {"electrons": 1.269, "holes": -0.455}, "r2scan_gap_at_one_k_point_ev": 1.11, "largest_force_left_ev_angstrom": 0.077, "structure_from_learned_potential": {"lattice_angstrom": [[9.567, 5.524, 0.0], [-9.567, 5.524, 0.0], [0.0, 0.0, 47.949]], "sites_fractional": [["Ga", 0.0005, 0.5028, 0.5885], ["Ga", 0.1712, 0.8368, 0.5884], ["Ga", 0.999, 0.0043, 0.5825], ["Ga", 0.1688, 0.3341, 0.5772], ["Ga", 0.3251, 0.6628, 0.5871], ["Ga", 0.3355, 0.1678, 0.585], ["Ga", 0.5041, 0.5022, 0.5889], ["Ga", 0.6637, 0.8276, 0.5863], ["Ga", 0.5044, 0.9982, 0.5851], ["Ga", 0.6671, 0.3333, 0.5866], ["Ga", 0.8358, 0.6692, 0.5775], ["Ga", 0.8335, 0.1709, 0.5841], ["N", 0.1624, 0.6664, 0.5726], ["N", 0.3364, 0.0018, 0.5722], ["N", 0.1716, 0.1684, 0.5704], ["N", 0.3378, 0.5021, 0.573], ["N", 0.4957, 0.827, 0.5723], ["N", 0.5011, 0.3366, 0.5729], ["N", 0.6653, 0.6628, 0.5712], ["N", 0.8287, 0.9998, 0.5713], ["N", 0.6677, 0.1694, 0.5712], ["N", 0.8345, 0.4994, 0.5727], ["N", 0.0032, 0.8374, 0.5715], ["N", 0.0033, 0.3392, 0.5717], ["Ga", 0.1661, 0.6668, 0.5319], ["Ga", 0.3339, 0.9998, 0.5315], ["Ga", 0.1681, 0.1657, 0.5294], ["Ga", 0.3369, 0.5033, 0.5308], ["Ga", 0.4993, 0.8327, 0.5315], ["Ga", 0.5004, 0.3343, 0.5318], ["Ga", 0.6645, 0.6662, 0.5303], ["Ga", 0.8315, 0.9995, 0.5308], ["Ga", 0.6659, 0.1666, 0.5309], ["Ga", 0.8334, 0.4975, 0.5307], ["Ga", 0.0028, 0.8351, 0.5302], ["Ga", 0.9985, 0.3344, 0.5302], ["N", 0.0, 0.5, 0.5176], ["N", 0.1667, 0.8333, 0.5176], ["N", 0.0, 0.0, 0.5176], ["N", 0.1667, 0.3333, 0.5176], ["N", 0.3333, 0.6667, 0.5176], ["N", 0.3333, 0.1667, 0.5176], ["N", 0.5, 0.5, 0.5176], ["N", 0.6667, 0.8333, 0.5176], ["N", 0.5, 0.0, 0.5176], ["N", 0.6667, 0.3333, 0.5176], ["N", 0.8333, 0.6667, 0.5176], ["N", 0.8333, 0.1667, 0.5176], ["Ga", 0.0, 0.5, 0.4768], ["Ga", 0.1667, 0.8333, 0.4768], ["Ga", 0.0, 0.0, 0.4768], ["Ga", 0.1667, 0.3333, 0.4768], ["Ga", 0.3333, 0.6667, 0.4768], ["Ga", 0.3333, 0.1667, 0.4768], ["Ga", 0.5, 0.5, 0.4768], ["Ga", 0.6667, 0.8333, 0.4768], ["Ga", 0.5, 0.0, 0.4768], ["Ga", 0.6667, 0.3333, 0.4768], ["Ga", 0.8333, 0.6667, 0.4768], ["Ga", 0.8333, 0.1667, 0.4768], ["N", 0.1667, 0.6667, 0.4635], ["N", 0.3333, 1.0, 0.4635], ["N", 0.1667, 0.1667, 0.4635], ["N", 0.3333, 0.5, 0.4635], ["N", 0.5, 0.8333, 0.4635], ["N", 0.5, 0.3333, 0.4635], ["N", 0.6667, 0.6667, 0.4635], ["N", 0.8333, 1.0, 0.4635], ["N", 0.6667, 0.1667, 0.4635], ["N", 0.8333, 0.5, 0.4635], ["N", 0.0, 0.8333, 0.4635], ["N", 1.0, 0.3333, 0.4635], ["Ga", 0.1667, 0.6667, 0.4227], ["Ga", 0.3333, 1.0, 0.4227], ["Ga", 0.1667, 0.1667, 0.4227], ["Ga", 0.3333, 0.5, 0.4227], ["Ga", 0.5, 0.8333, 0.4227], ["Ga", 0.5, 0.3333, 0.4227], ["Ga", 0.6667, 0.6667, 0.4227], ["Ga", 0.8333, 1.0, 0.4227], ["Ga", 0.6667, 0.1667, 0.4227], ["Ga", 0.8333, 0.5, 0.4227], ["Ga", 0.0, 0.8333, 0.4227], ["Ga", 1.0, 0.3333, 0.4227], ["N", 0.0, 0.5, 0.4093], ["N", 0.1667, 0.8333, 0.4093], ["N", 0.0, 0.0, 0.4093], ["N", 0.1667, 0.3333, 0.4093], ["N", 0.3333, 0.6667, 0.4093], ["N", 0.3333, 0.1667, 0.4093], ["N", 0.5, 0.5, 0.4093], ["N", 0.6667, 0.8333, 0.4093], ["N", 0.5, 0.0, 0.4093], ["N", 0.6667, 0.3333, 0.4093], ["N", 0.8333, 0.6667, 0.4093], ["N", 0.8333, 0.1667, 0.4093], ["Ga", 0.0, 0.5, 0.3685], ["Ga", 0.1667, 0.8333, 0.3685], ["Ga", 0.0, 0.0, 0.3685], ["Ga", 0.1667, 0.3333, 0.3685], ["Ga", 0.3333, 0.6667, 0.3685], ["Ga", 0.3333, 0.1667, 0.3685], ["Ga", 0.5, 0.5, 0.3685], ["Ga", 0.6667, 0.8333, 0.3685], ["Ga", 0.5, 0.0, 0.3685], ["Ga", 0.6667, 0.3333, 0.3685], ["Ga", 0.8333, 0.6667, 0.3685], ["Ga", 0.8333, 0.1667, 0.3685], ["N", 0.1667, 0.6667, 0.3551], ["N", 0.3333, 1.0, 0.3551], ["N", 0.1667, 0.1667, 0.3551], ["N", 0.3333, 0.5, 0.3551], ["N", 0.5, 0.8333, 0.3551], ["N", 0.5, 0.3333, 0.3551], ["N", 0.6667, 0.6667, 0.3551], ["N", 0.8333, 1.0, 0.3551], ["N", 0.6667, 0.1667, 0.3551], ["N", 0.8333, 0.5, 0.3551], ["N", 0.0, 0.8333, 0.3551], ["N", 1.0, 0.3333, 0.3551], ["H", 0.3333, 1.0, 0.3339], ["H", 0.1667, 0.1667, 0.3339], ["H", 0.3333, 0.5, 0.3339], ["H", 0.5, 0.8333, 0.3339], ["H", 0.6667, 0.6667, 0.3339], ["H", 0.6667, 0.1667, 0.3339], ["H", 0.8333, 0.5, 0.3339], ["H", 0.0, 0.8333, 0.3339], ["H", 1.0, 0.3333, 0.3339], ["Ga", 0.9999, 0.5043, 0.9992], ["Ga", 0.1714, 0.8348, 0.9982], ["Ga", 0.9996, 0.0007, 0.0013], ["Ga", 0.1717, 0.3369, 0.0067], ["Ga", 0.339, 0.668, 0.997], ["Ga", 0.3352, 0.1733, 0.0009], ["Ga", 0.5206, 0.509, 0.9949], ["Ga", 0.6682, 0.8408, 0.9989], ["Ga", 0.4994, 0.0022, 0.9975], ["Ga", 0.6651, 0.332, 0.0011], ["Ga", 0.8326, 0.6712, 0.0082], ["Ga", 0.834, 0.168, 0.9989], ["N", 0.171, 0.6672, 0.0121], ["N", 0.3331, 0.0032, 0.0128], ["N", 0.1652, 0.1674, 0.0149], ["N", 0.3442, 0.5028, 0.0112], ["N", 0.4989, 0.8351, 0.0124], ["N", 0.5029, 0.3395, 0.0135], ["N", 0.6679, 0.6753, 0.0145], ["N", 0.8346, 0.0036, 0.0137], ["N", 0.6685, 0.1674, 0.0135], ["N", 0.8335, 0.5024, 0.014], ["N", 0.005, 0.8347, 0.0139], ["N", 0.0023, 0.3378, 0.0125], ["Ga", 0.1682, 0.6673, 0.0532], ["Ga", 0.3341, 0.0003, 0.0535], ["Ga", 0.1668, 0.1656, 0.0554], ["Ga", 0.3376, 0.5032, 0.0536], ["Ga", 0.4997, 0.8341, 0.0532], ["Ga", 0.5004, 0.3349, 0.0539], ["Ga", 0.6642, 0.6675, 0.055], ["Ga", 0.8327, 0.0001, 0.0541], ["Ga", 0.6662, 0.1656, 0.0538], ["Ga", 0.8332, 0.4984, 0.0552], ["Ga", 0.0031, 0.8352, 0.0551], ["Ga", 0.9984, 0.3333, 0.0544], ["N", 0.0, 0.5, 0.0675], ["N", 0.1667, 0.8333, 0.0675], ["N", 0.0, 0.0, 0.0675], ["N", 0.1667, 0.3333, 0.0675], ["N", 0.3333, 0.6667, 0.0675], ["N", 0.3333, 0.1667, 0.0675], ["N", 0.5, 0.5, 0.0675], ["N", 0.6667, 0.8333, 0.0675], ["N", 0.5, 0.0, 0.0675], ["N", 0.6667, 0.3333, 0.0675], ["N", 0.8333, 0.6667, 0.0675], ["N", 0.8333, 0.1667, 0.0675], ["Ga", 0.0, 0.5, 0.1083], ["Ga", 0.1667, 0.8333, 0.1083], ["Ga", 0.0, 0.0, 0.1083], ["Ga", 0.1667, 0.3333, 0.1083], ["Ga", 0.3333, 0.6667, 0.1083], ["Ga", 0.3333, 0.1667, 0.1083], ["Ga", 0.5, 0.5, 0.1083], ["Ga", 0.6667, 0.8333, 0.1083], ["Ga", 0.5, 0.0, 0.1083], ["Ga", 0.6667, 0.3333, 0.1083], ["Ga", 0.8333, 0.6667, 0.1083], ["Ga", 0.8333, 0.1667, 0.1083], ["N", 0.1667, 0.6667, 0.1217], ["N", 0.3333, 1.0, 0.1217], ["N", 0.1667, 0.1667, 0.1217], ["N", 0.3333, 0.5, 0.1217], ["N", 0.5, 0.8333, 0.1217], ["N", 0.5, 0.3333, 0.1217], ["N", 0.6667, 0.6667, 0.1217], ["N", 0.8333, 1.0, 0.1217], ["N", 0.6667, 0.1667, 0.1217], ["N", 0.8333, 0.5, 0.1217], ["N", 0.0, 0.8333, 0.1217], ["N", 1.0, 0.3333, 0.1217], ["Ga", 0.1667, 0.6667, 0.1625], ["Ga", 0.3333, 1.0, 0.1625], ["Ga", 0.1667, 0.1667, 0.1625], ["Ga", 0.3333, 0.5, 0.1625], ["Ga", 0.5, 0.8333, 0.1625], ["Ga", 0.5, 0.3333, 0.1625], ["Ga", 0.6667, 0.6667, 0.1625], ["Ga", 0.8333, 1.0, 0.1625], ["Ga", 0.6667, 0.1667, 0.1625], ["Ga", 0.8333, 0.5, 0.1625], ["Ga", 0.0, 0.8333, 0.1625], ["Ga", 1.0, 0.3333, 0.1625], ["N", 0.0, 0.5, 0.1758], ["N", 0.1667, 0.8333, 0.1758], ["N", 0.0, 0.0, 0.1758], ["N", 0.1667, 0.3333, 0.1758], ["N", 0.3333, 0.6667, 0.1758], ["N", 0.3333, 0.1667, 0.1758], ["N", 0.5, 0.5, 0.1758], ["N", 0.6667, 0.8333, 0.1758], ["N", 0.5, 0.0, 0.1758], ["N", 0.6667, 0.3333, 0.1758], ["N", 0.8333, 0.6667, 0.1758], ["N", 0.8333, 0.1667, 0.1758], ["Ga", 0.0, 0.5, 0.2167], ["Ga", 0.1667, 0.8333, 0.2167], ["Ga", 0.0, 0.0, 0.2167], ["Ga", 0.1667, 0.3333, 0.2167], ["Ga", 0.3333, 0.6667, 0.2167], ["Ga", 0.3333, 0.1667, 0.2167], ["Ga", 0.5, 0.5, 0.2167], ["Ga", 0.6667, 0.8333, 0.2167], ["Ga", 0.5, 0.0, 0.2167], ["Ga", 0.6667, 0.3333, 0.2167], ["Ga", 0.8333, 0.6667, 0.2167], ["Ga", 0.8333, 0.1667, 0.2167], ["N", 0.1667, 0.6667, 0.23], ["N", 0.3333, 1.0, 0.23], ["N", 0.1667, 0.1667, 0.23], ["N", 0.3333, 0.5, 0.23], ["N", 0.5, 0.8333, 0.23], ["N", 0.5, 0.3333, 0.23], ["N", 0.6667, 0.6667, 0.23], ["N", 0.8333, 1.0, 0.23], ["N", 0.6667, 0.1667, 0.23], ["N", 0.8333, 0.5, 0.23], ["N", 0.0, 0.8333, 0.23], ["N", 1.0, 0.3333, 0.23], ["H", 0.3333, 1.0, 0.2513], ["H", 0.1667, 0.1667, 0.2513], ["H", 0.3333, 0.5, 0.2513], ["H", 0.5, 0.8333, 0.2513], ["H", 0.6667, 0.6667, 0.2513], ["H", 0.6667, 0.1667, 0.2513], ["H", 0.8333, 0.5, 0.2513], ["H", 0.0, 0.8333, 0.2513], ["H", 1.0, 0.3333, 0.2513], ["Y", 0.3617, 0.9809, 0.7062], ["Y", 0.1302, 0.6791, 0.6535], ["O", 0.1882, 0.8492, 0.7369], ["N", 0.604, 0.7873, 0.6839], ["O", 0.0404, 0.0477, 0.9066], ["Y", 0.6382, 0.7527, 0.7633], ["O", 0.161, 0.3089, 0.8569], ["O", 0.1685, 0.83, 0.9597], ["O", 0.7356, 0.8286, 0.9031], ["Y", 0.4092, 0.3614, 0.6589], ["O", 0.9527, 0.4173, 0.6851], ["O", 0.3907, 0.4399, 0.9036], ["N", 0.575, 0.5159, 0.7635], ["Y", 0.2897, 0.203, 0.8757], ["Y", 0.1203, 0.9882, 0.6483], ["O", 0.5105, 0.5088, 0.6274], ["O", 0.4947, 0.1753, 0.6775], ["O", 0.1797, 0.554, 0.7305], ["O", 0.4448, 0.7222, 0.7493], ["Y", 0.1591, 0.6479, 0.936], ["N", 0.6812, 0.2307, 0.7993], ["O", 0.1895, 0.3035, 0.6615], ["O", 0.8573, 0.1961, 0.6217], ["Y", 0.749, 0.4574, 0.7825], ["N", 0.9872, 0.5584, 0.7791], ["O", 0.8345, 0.1664, 0.9607], ["O", 0.6793, 0.3906, 0.9104], ["O", 0.9008, 0.8906, 0.6687], ["Y", 0.9557, 0.4274, 0.7315], ["Y", 0.5296, 0.6847, 0.9326], ["Y", 0.3286, 0.3988, 0.7728], ["Y", 0.4563, 0.121, 0.8209], ["O", 0.6722, 0.8502, 0.9609], ["Y", 0.9251, 0.8871, 0.874], ["Y", 0.6489, 0.1409, 0.7537], ["Y", 0.0437, 0.4514, 0.813], ["N", 0.7035, 0.9758, 0.786], ["O", 0.3243, 0.7751, 0.6822], ["Nb", 0.7353, 0.9613, 0.7042], ["N", 0.5963, 0.5482, 0.9577], ["Nb", 0.0041, 0.5839, 0.8707], ["N", 0.6638, 0.8054, 0.6247], ["Nb", 0.7465, 0.0963, 0.8165], ["O", 0.3149, 0.198, 0.964], ["O", 0.3046, 0.2177, 0.7971], ["Y", 0.0861, 0.8129, 0.8216], ["O", 0.2947, 0.6426, 0.6254], ["Y", 0.1803, 0.0134, 0.9384], ["N", 0.8785, 0.1156, 0.6832], ["Y", 0.691, 0.4133, 0.8652], ["Y", 0.2303, 0.7007, 0.7658], ["O", 0.9839, 0.491, 0.6275], ["N", 0.5264, 0.0053, 0.625], ["O", 0.2424, 0.5147, 0.7922], ["N", 0.6511, 0.3227, 0.6263], ["Y", 0.8093, 0.5466, 0.941], ["Y", 0.8277, 0.0049, 0.6404], ["Y", 0.8523, 0.0011, 0.9362], ["Y", 0.2937, 0.5328, 0.8768], ["O", 0.577, 0.0209, 0.8406], ["O", 0.4437, 0.7379, 0.8937], ["Nb", 0.504, 0.1522, 0.6389], ["Y", 0.9871, 0.8299, 0.708], ["O", 0.9791, 0.5208, 0.9615], ["O", 0.1101, 0.4901, 0.8991], ["Y", 0.4772, 0.8041, 0.6457], ["O", 0.9955, 0.6635, 0.9102], ["O", 0.957, 0.2181, 0.8036], ["N", 0.1695, 0.848, 0.6265], ["Y", 0.5435, 0.379, 0.7244], ["O", 0.0282, 0.963, 0.7894], ["N", 0.8935, 0.6629, 0.8541], ["O", 0.4442, 0.148, 0.7409], ["O", 0.8691, 0.2106, 0.7419], ["N", 0.4839, 0.2766, 0.851], ["Y", 0.9534, 0.2473, 0.8782], ["O", 0.0014, 0.9886, 0.9638], ["Y", 0.1342, 0.2022, 0.7037], ["N", 0.9339, 0.6701, 0.6745], ["Y", 0.7983, 0.45, 0.6638], ["O", 0.5021, 0.0196, 0.9602], ["Y", 0.4714, 0.3414, 0.9339], ["O", 0.3613, 0.4076, 0.7083], ["N", 0.1345, 0.9962, 0.8495], ["Y", 0.0963, 0.1342, 0.8223], ["O", 0.1547, 0.2043, 0.7497], ["O", 0.341, 0.171, 0.6259], ["N", 0.8897, 0.3885, 0.8571], ["O", 0.017, 0.0514, 0.6191], ["Y", 0.6355, 0.9287, 0.8766], ["Y", 0.7112, 0.6898, 0.6592], ["O", 0.761, 0.1071, 0.9043], ["Y", 0.929, 0.0786, 0.7648], ["N", 0.8432, 0.0359, 0.8498], ["Y", 0.3765, 0.631, 0.709], ["O", 0.5894, 0.0007, 0.7171], ["O", 0.3386, 0.6506, 0.9585], ["N", 0.1818, 0.0329, 0.6949], ["O", 0.3587, 0.1393, 0.9111], ["N", 0.1492, 0.651, 0.8444], ["O", 0.6717, 0.3412, 0.963], ["Y", 0.6661, 0.1752, 0.938], ["O", 0.6206, 0.4749, 0.6817], ["Y", 0.229, 0.0408, 0.7644], ["Y", 0.0086, 0.3231, 0.6522], ["O", 0.7314, 0.3726, 0.7408], ["O", 0.2818, 0.9188, 0.7949], ["N", 0.8201, 0.895, 0.7327]]}, "structure_after_r2scan": {"lattice_angstrom": [[9.567, 5.524, 0.0], [-9.567, 5.524, 0.0], [0.0, 0.0, 47.949]], "sites_fractional": [["Ga", 0.9997, 0.5006, 0.589], ["Ga", 0.1678, 0.8341, 0.5889], ["Ga", 0.9972, 0.0033, 0.5829], ["Ga", 0.1674, 0.3317, 0.5782], ["Ga", 0.3234, 0.6607, 0.5871], ["Ga", 0.3353, 0.1662, 0.5849], ["Ga", 0.5027, 0.5003, 0.5891], ["Ga", 0.6612, 0.8246, 0.5863], ["Ga", 0.5023, 0.9959, 0.5852], ["Ga", 0.6663, 0.3313, 0.5874], ["Ga", 0.8348, 0.6684, 0.5787], ["Ga", 0.8302, 0.1661, 0.585], ["N", 0.1607, 0.6644, 0.5726], ["N", 0.3342, 0.9995, 0.5723], ["N", 0.1712, 0.1671, 0.5704], ["N", 0.3363, 0.4999, 0.5729], ["N", 0.4937, 0.8253, 0.572], ["N", 0.5007, 0.3349, 0.5729], ["N", 0.6637, 0.6599, 0.5711], ["N", 0.8269, 0.9975, 0.5711], ["N", 0.6664, 0.1678, 0.5713], ["N", 0.8337, 0.4983, 0.5731], ["N", 0.0013, 0.8366, 0.5715], ["N", 0.0009, 0.3354, 0.5722], ["Ga", 0.1659, 0.6667, 0.5322], ["Ga", 0.3335, 0.9993, 0.5318], ["Ga", 0.1681, 0.1658, 0.5297], ["Ga", 0.3365, 0.5028, 0.5312], ["Ga", 0.4989, 0.8325, 0.5317], ["Ga", 0.5005, 0.3342, 0.5321], ["Ga", 0.6647, 0.6659, 0.5306], ["Ga", 0.8312, 0.9993, 0.5311], ["Ga", 0.6658, 0.1665, 0.5312], ["Ga", 0.8333, 0.4977, 0.5313], ["Ga", 0.0023, 0.8348, 0.5306], ["Ga", 0.9984, 0.334, 0.5308], ["N", 0.0, 0.5, 0.5176], ["N", 0.1667, 0.8333, 0.5176], ["N", 0.0, 0.0, 0.5176], ["N", 0.1667, 0.3333, 0.5176], ["N", 0.3333, 0.6667, 0.5176], ["N", 0.3333, 0.1667, 0.5176], ["N", 0.5, 0.5, 0.5176], ["N", 0.6667, 0.8333, 0.5176], ["N", 0.5, 0.0, 0.5176], ["N", 0.6667, 0.3333, 0.5176], ["N", 0.8333, 0.6667, 0.5176], ["N", 0.8333, 0.1667, 0.5176], ["Ga", 0.0, 0.5, 0.4768], ["Ga", 0.1667, 0.8333, 0.4768], ["Ga", 0.0, 0.0, 0.4768], ["Ga", 0.1667, 0.3333, 0.4768], ["Ga", 0.3333, 0.6667, 0.4768], ["Ga", 0.3333, 0.1667, 0.4768], ["Ga", 0.5, 0.5, 0.4768], ["Ga", 0.6667, 0.8333, 0.4768], ["Ga", 0.5, 0.0, 0.4768], ["Ga", 0.6667, 0.3333, 0.4768], ["Ga", 0.8333, 0.6667, 0.4768], ["Ga", 0.8333, 0.1667, 0.4768], ["N", 0.1667, 0.6667, 0.4635], ["N", 0.3333, 1.0, 0.4635], ["N", 0.1667, 0.1667, 0.4635], ["N", 0.3333, 0.5, 0.4635], ["N", 0.5, 0.8333, 0.4635], ["N", 0.5, 0.3333, 0.4635], ["N", 0.6667, 0.6667, 0.4635], ["N", 0.8333, 1.0, 0.4635], ["N", 0.6667, 0.1667, 0.4635], ["N", 0.8333, 0.5, 0.4635], ["N", 0.0, 0.8333, 0.4635], ["N", 1.0, 0.3333, 0.4635], ["Ga", 0.1667, 0.6667, 0.4227], ["Ga", 0.3333, 1.0, 0.4227], ["Ga", 0.1667, 0.1667, 0.4227], ["Ga", 0.3333, 0.5, 0.4227], ["Ga", 0.5, 0.8333, 0.4227], ["Ga", 0.5, 0.3333, 0.4227], ["Ga", 0.6667, 0.6667, 0.4227], ["Ga", 0.8333, 1.0, 0.4227], ["Ga", 0.6667, 0.1667, 0.4227], ["Ga", 0.8333, 0.5, 0.4227], ["Ga", 0.0, 0.8333, 0.4227], ["Ga", 1.0, 0.3333, 0.4227], ["N", 0.0, 0.5, 0.4093], ["N", 0.1667, 0.8333, 0.4093], ["N", 0.0, 0.0, 0.4093], ["N", 0.1667, 0.3333, 0.4093], ["N", 0.3333, 0.6667, 0.4093], ["N", 0.3333, 0.1667, 0.4093], ["N", 0.5, 0.5, 0.4093], ["N", 0.6667, 0.8333, 0.4093], ["N", 0.5, 0.0, 0.4093], ["N", 0.6667, 0.3333, 0.4093], ["N", 0.8333, 0.6667, 0.4093], ["N", 0.8333, 0.1667, 0.4093], ["Ga", 0.0, 0.5, 0.3685], ["Ga", 0.1667, 0.8333, 0.3685], ["Ga", 0.0, 0.0, 0.3685], ["Ga", 0.1667, 0.3333, 0.3685], ["Ga", 0.3333, 0.6667, 0.3685], ["Ga", 0.3333, 0.1667, 0.3685], ["Ga", 0.5, 0.5, 0.3685], ["Ga", 0.6667, 0.8333, 0.3685], ["Ga", 0.5, 0.0, 0.3685], ["Ga", 0.6667, 0.3333, 0.3685], ["Ga", 0.8333, 0.6667, 0.3685], ["Ga", 0.8333, 0.1667, 0.3685], ["N", 0.1667, 0.6667, 0.3551], ["N", 0.3333, 1.0, 0.3551], ["N", 0.1667, 0.1667, 0.3551], ["N", 0.3333, 0.5, 0.3551], ["N", 0.5, 0.8333, 0.3551], ["N", 0.5, 0.3333, 0.3551], ["N", 0.6667, 0.6667, 0.3551], ["N", 0.8333, 1.0, 0.3551], ["N", 0.6667, 0.1667, 0.3551], ["N", 0.8333, 0.5, 0.3551], ["N", 0.0, 0.8333, 0.3551], ["N", 1.0, 0.3333, 0.3551], ["H", 0.3333, 1.0, 0.3339], ["H", 0.1667, 0.1667, 0.3339], ["H", 0.3333, 0.5, 0.3339], ["H", 0.5, 0.8333, 0.3339], ["H", 0.6667, 0.6667, 0.3339], ["H", 0.6667, 0.1667, 0.3339], ["H", 0.8333, 0.5, 0.3339], ["H", 0.0, 0.8333, 0.3339], ["H", 1.0, 0.3333, 0.3339], ["Ga", 0.9998, 0.5031, 0.9987], ["Ga", 0.1695, 0.8322, 0.999], ["Ga", 0.9981, 0.9987, 0.0021], ["Ga", 0.1716, 0.3349, 0.0058], ["Ga", 0.3384, 0.6663, 0.9966], ["Ga", 0.3352, 0.1737, 0.0012], ["Ga", 0.5224, 0.5066, 0.9949], ["Ga", 0.6665, 0.8379, 0.9988], ["Ga", 0.4979, 0.0001, 0.9976], ["Ga", 0.6654, 0.3288, 0.0006], ["Ga", 0.829, 0.6678, 0.0059], ["Ga", 0.8328, 0.1647, 0.9981], ["N", 0.1705, 0.6652, 0.0123], ["N", 0.3322, 0.0026, 0.0128], ["N", 0.1646, 0.1661, 0.0152], ["N", 0.344, 0.501, 0.011], ["N", 0.4977, 0.8334, 0.0123], ["N", 0.5044, 0.3376, 0.0136], ["N", 0.6667, 0.6736, 0.0146], ["N", 0.8327, 0.0015, 0.0138], ["N", 0.6682, 0.1646, 0.0134], ["N", 0.833, 0.5005, 0.0135], ["N", 0.0019, 0.831, 0.0139], ["N", 0.0016, 0.3358, 0.0119], ["Ga", 0.1681, 0.6668, 0.0531], ["Ga", 0.334, 0.0003, 0.0534], ["Ga", 0.1667, 0.1657, 0.0554], ["Ga", 0.3376, 0.5029, 0.0532], ["Ga", 0.4995, 0.8338, 0.053], ["Ga", 0.5009, 0.3349, 0.0538], ["Ga", 0.6648, 0.6677, 0.0547], ["Ga", 0.832, 1.0, 0.0539], ["Ga", 0.6662, 0.1653, 0.0536], ["Ga", 0.833, 0.4989, 0.0546], ["Ga", 0.0017, 0.8337, 0.0547], ["Ga", 0.9982, 0.333, 0.0539], ["N", 0.0, 0.5, 0.0675], ["N", 0.1667, 0.8333, 0.0675], ["N", 0.0, 0.0, 0.0675], ["N", 0.1667, 0.3333, 0.0675], ["N", 0.3333, 0.6667, 0.0675], ["N", 0.3333, 0.1667, 0.0675], ["N", 0.5, 0.5, 0.0675], ["N", 0.6667, 0.8333, 0.0675], ["N", 0.5, 0.0, 0.0675], ["N", 0.6667, 0.3333, 0.0675], ["N", 0.8333, 0.6667, 0.0675], ["N", 0.8333, 0.1667, 0.0675], ["Ga", 0.0, 0.5, 0.1083], ["Ga", 0.1667, 0.8333, 0.1083], ["Ga", 0.0, 0.0, 0.1083], ["Ga", 0.1667, 0.3333, 0.1083], ["Ga", 0.3333, 0.6667, 0.1083], ["Ga", 0.3333, 0.1667, 0.1083], ["Ga", 0.5, 0.5, 0.1083], ["Ga", 0.6667, 0.8333, 0.1083], ["Ga", 0.5, 0.0, 0.1083], ["Ga", 0.6667, 0.3333, 0.1083], ["Ga", 0.8333, 0.6667, 0.1083], ["Ga", 0.8333, 0.1667, 0.1083], ["N", 0.1667, 0.6667, 0.1217], ["N", 0.3333, 1.0, 0.1217], ["N", 0.1667, 0.1667, 0.1217], ["N", 0.3333, 0.5, 0.1217], ["N", 0.5, 0.8333, 0.1217], ["N", 0.5, 0.3333, 0.1217], ["N", 0.6667, 0.6667, 0.1217], ["N", 0.8333, 1.0, 0.1217], ["N", 0.6667, 0.1667, 0.1217], ["N", 0.8333, 0.5, 0.1217], ["N", 0.0, 0.8333, 0.1217], ["N", 1.0, 0.3333, 0.1217], ["Ga", 0.1667, 0.6667, 0.1625], ["Ga", 0.3333, 1.0, 0.1625], ["Ga", 0.1667, 0.1667, 0.1625], ["Ga", 0.3333, 0.5, 0.1625], ["Ga", 0.5, 0.8333, 0.1625], ["Ga", 0.5, 0.3333, 0.1625], ["Ga", 0.6667, 0.6667, 0.1625], ["Ga", 0.8333, 1.0, 0.1625], ["Ga", 0.6667, 0.1667, 0.1625], ["Ga", 0.8333, 0.5, 0.1625], ["Ga", 0.0, 0.8333, 0.1625], ["Ga", 1.0, 0.3333, 0.1625], ["N", 0.0, 0.5, 0.1758], ["N", 0.1667, 0.8333, 0.1758], ["N", 0.0, 0.0, 0.1758], ["N", 0.1667, 0.3333, 0.1758], ["N", 0.3333, 0.6667, 0.1758], ["N", 0.3333, 0.1667, 0.1758], ["N", 0.5, 0.5, 0.1758], ["N", 0.6667, 0.8333, 0.1758], ["N", 0.5, 0.0, 0.1758], ["N", 0.6667, 0.3333, 0.1758], ["N", 0.8333, 0.6667, 0.1758], ["N", 0.8333, 0.1667, 0.1758], ["Ga", 0.0, 0.5, 0.2167], ["Ga", 0.1667, 0.8333, 0.2167], ["Ga", 0.0, 0.0, 0.2167], ["Ga", 0.1667, 0.3333, 0.2167], ["Ga", 0.3333, 0.6667, 0.2167], ["Ga", 0.3333, 0.1667, 0.2167], ["Ga", 0.5, 0.5, 0.2167], ["Ga", 0.6667, 0.8333, 0.2167], ["Ga", 0.5, 0.0, 0.2167], ["Ga", 0.6667, 0.3333, 0.2167], ["Ga", 0.8333, 0.6667, 0.2167], ["Ga", 0.8333, 0.1667, 0.2167], ["N", 0.1667, 0.6667, 0.23], ["N", 0.3333, 1.0, 0.23], ["N", 0.1667, 0.1667, 0.23], ["N", 0.3333, 0.5, 0.23], ["N", 0.5, 0.8333, 0.23], ["N", 0.5, 0.3333, 0.23], ["N", 0.6667, 0.6667, 0.23], ["N", 0.8333, 1.0, 0.23], ["N", 0.6667, 0.1667, 0.23], ["N", 0.8333, 0.5, 0.23], ["N", 0.0, 0.8333, 0.23], ["N", 1.0, 0.3333, 0.23], ["H", 0.3333, 1.0, 0.2513], ["H", 0.1667, 0.1667, 0.2513], ["H", 0.3333, 0.5, 0.2513], ["H", 0.5, 0.8333, 0.2513], ["H", 0.6667, 0.6667, 0.2513], ["H", 0.6667, 0.1667, 0.2513], ["H", 0.8333, 0.5, 0.2513], ["H", 0.0, 0.8333, 0.2513], ["H", 1.0, 0.3333, 0.2513], ["Y", 0.3544, 0.9737, 0.7071], ["Y", 0.1192, 0.6701, 0.6543], ["O", 0.1818, 0.8415, 0.7366], ["N", 0.6075, 0.7888, 0.6828], ["O", 0.0392, 0.0215, 0.9083], ["Y", 0.6303, 0.7476, 0.764], ["O", 0.1579, 0.2803, 0.8609], ["O", 0.1665, 0.8271, 0.9607], ["O", 0.7362, 0.8064, 0.9036], ["Y", 0.404, 0.3548, 0.6595], ["O", 0.9493, 0.3993, 0.6853], ["O", 0.3957, 0.4505, 0.9088], ["N", 0.5626, 0.5034, 0.7649], ["Y", 0.2696, 0.1566, 0.8751], ["Y", 0.1226, 0.9952, 0.6478], ["O", 0.507, 0.5013, 0.6275], ["O", 0.4948, 0.1698, 0.6777], ["O", 0.1744, 0.5475, 0.7307], ["O", 0.4418, 0.7234, 0.7489], ["Y", 0.1613, 0.6539, 0.9357], ["N", 0.6787, 0.2291, 0.8003], ["O", 0.1816, 0.2859, 0.6603], ["O", 0.8437, 0.1796, 0.6226], ["Y", 0.743, 0.4523, 0.7825], ["N", 0.981, 0.5534, 0.7801], ["O", 0.8296, 0.1557, 0.96], ["O", 0.6789, 0.3735, 0.9095], ["O", 0.9046, 0.8707, 0.6649], ["Y", 0.951, 0.4246, 0.7312], ["Y", 0.5281, 0.6721, 0.9316], ["Y", 0.3186, 0.3765, 0.7772], ["Y", 0.4463, 0.1026, 0.8198], ["O", 0.6676, 0.8399, 0.9609], ["Y", 0.9333, 0.8208, 0.8825], ["Y", 0.6456, 0.1374, 0.7536], ["Y", 0.0334, 0.4336, 0.8118], ["N", 0.6982, 0.971, 0.7853], ["O", 0.3184, 0.7661, 0.682], ["Nb", 0.7282, 0.9551, 0.7052], ["N", 0.6095, 0.543, 0.9586], ["Nb", 0.0007, 0.558, 0.8701], ["N", 0.6569, 0.7959, 0.6241], ["Nb", 0.7409, 0.0891, 0.8163], ["O", 0.3153, 0.2059, 0.9647], ["O", 0.2892, 0.1909, 0.7997], ["Y", 0.0692, 0.7811, 0.821], ["O", 0.2917, 0.6382, 0.6249], ["Y", 0.1808, 0.0129, 0.9409], ["N", 0.8775, 0.1009, 0.6842], ["Y", 0.6854, 0.3775, 0.8636], ["Y", 0.2259, 0.693, 0.7665], ["O", 0.9842, 0.4827, 0.6276], ["N", 0.5137, 0.9965, 0.6247], ["O", 0.2356, 0.5032, 0.7924], ["N", 0.6502, 0.3189, 0.6268], ["Y", 0.8041, 0.5308, 0.9404], ["Y", 0.822, 0.9899, 0.6419], ["Y", 0.8477, 0.9854, 0.9358], ["Y", 0.2901, 0.513, 0.8786], ["O", 0.5705, 0.0031, 0.8397], ["O", 0.4456, 0.7221, 0.8919], ["Nb", 0.5026, 0.1483, 0.6392], ["Y", 0.9814, 0.8241, 0.7072], ["O", 0.9817, 0.5208, 0.9609], ["O", 0.1139, 0.5005, 0.9], ["Y", 0.4716, 0.7978, 0.6459], ["O", 0.992, 0.6761, 0.909], ["O", 0.9566, 0.2059, 0.8025], ["N", 0.1512, 0.8373, 0.6268], ["Y", 0.531, 0.3698, 0.7256], ["O", 0.0116, 0.9462, 0.7895], ["N", 0.8739, 0.6211, 0.8541], ["O", 0.435, 0.1391, 0.7421], ["O", 0.8654, 0.2073, 0.7419], ["N", 0.4707, 0.2417, 0.8527], ["Y", 0.9453, 0.2181, 0.8779], ["O", 0.9995, 0.9886, 0.9648], ["Y", 0.1316, 0.1989, 0.704], ["N", 0.9242, 0.6469, 0.6785], ["Y", 0.7869, 0.4322, 0.6674], ["O", 0.4956, 0.0123, 0.9602], ["Y", 0.4708, 0.3338, 0.9331], ["O", 0.3541, 0.4024, 0.7061], ["N", 0.1105, 0.9531, 0.8514], ["Y", 0.059, 0.0904, 0.8253], ["O", 0.1547, 0.1946, 0.7501], ["O", 0.3417, 0.1676, 0.6254], ["N", 0.891, 0.3637, 0.8573], ["O", 0.0154, 0.057, 0.6189], ["Y", 0.6374, 0.9095, 0.8745], ["Y", 0.7044, 0.6773, 0.6591], ["O", 0.7525, 0.0814, 0.9042], ["Y", 0.9259, 0.0734, 0.7644], ["N", 0.8381, 0.0363, 0.8479], ["Y", 0.3689, 0.6251, 0.7095], ["O", 0.5841, 0.999, 0.717], ["O", 0.3349, 0.6473, 0.9582], ["N", 0.1782, 0.0288, 0.6944], ["O", 0.3556, 0.1288, 0.9128], ["N", 0.1376, 0.6286, 0.8432], ["O", 0.6728, 0.3278, 0.9626], ["Y", 0.6593, 0.16, 0.9367], ["O", 0.6113, 0.4668, 0.6827], ["Y", 0.216, 0.025, 0.7658], ["Y", 0.0025, 0.3099, 0.6516], ["O", 0.7245, 0.3669, 0.7404], ["O", 0.2662, 0.8953, 0.795], ["N", 0.8107, 0.8839, 0.733]]}, "definitions": "The barrier for holes is the channel's valence edge less the insulator's, and that for electrons is the insulator's conduction edge less the channel's. By our own rule, the glass's valence edge passes over one filled level for every 20 anions, which in oxides usually puts it 0.2 to 0.7 eV under the highest, and with nitrogen can put it further. Its conduction edge passes over up to as many empty levels that are spread over fewer than ten atoms.", "run_times": ["r²SCAN and HSE06 on the channel's crystal (4 atoms): 11 s on 16 vCPUs (Intel Xeon).", "melt, quench and vibrations of the glass with PET-MAD, 6 runs (98 atoms): 1,819 to 2,368 s each on 4 vCPUs (AMD EPYC).", "r²SCAN relaxation of the glass in the DFT code, 6 runs (98 atoms): 148 to 951 s each on 16 vCPUs (Intel Xeon).", "levels of the glass in the DFT code, once with HSE06 and twice with dielectric-dependent PBE0, 6 runs (98 atoms): 269 to 568 s each on 16 vCPUs (Intel Xeon).", "melt and quench of the insulator on the channel with PET-MAD, 10 runs (276 atoms): 1,050 to 1,590 s each on 16 vCPUs (AMD EPYC).", "r²SCAN relaxation of the stack in the DFT code, 10 runs (366 atoms): 357 to 1,504 s each on 16 vCPUs (AMD EPYC, Intel Xeon)."]}